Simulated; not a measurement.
{"material": "amorphous Ge₂₈Se₃₇S₃₅", "family": "infrared chalcogenide glasses", "design": {"base": "Se", "second": "Ge", "second_percent": 28, "third": "S", "third_percent": 35, "fourth": null, "fourth_percent": 0}, "nominal_atomic_percent": {"Ge": 28.0, "S": 35.0, "Se": 37.0}, "method": "A learned potential (a NEP) cooled 6 melts of about 100 atoms (starting temperature 1200 K) at 0.7 K/ps, under 0.3 GPa, and another, PET-MAD, annealed them. r²SCAN+rVV10 then relaxed each glass's atoms and volume at 0 K. The melts were cooled under a load, which was chosen to bring six trial glasses near their measured densities. So fast a quench leaves more disorder than a real glass has, and the composition may really crystallise or unmix. VASP then calculated the cells in r²SCAN+rVV10 at one k-point, without spin. A cell counts as relaxed if no force is over 0.15 eV/Å. A learned potential proposes how the ions follow a strain or a field, and directions in which it slides are pinned. That can leave one cell's modulus a fifth too high. The moduli are Voigt's averages, an upper bound. Neighbours are counted within 0.4 Å of the sum of their covalent radii but not across four-membered rings, and their means are over the atoms. The mean bond length averages each kind of bond's median. The formation energy is from the elements' crystals and molecules, whose runs had their own cutoff and k-meshes, with no correction. The electrons' responses are plain r²SCAN's. The spectrum is of independent electrons on a finer mesh, with the empty bands raised by HSE06's shift. Tauc's line is fitted where α is 100,000 to 400,000 per cm. The index is at 1550 nm, from that spectrum alone. The index leaves out the defects' absorption, below the Tauc gap or under 0.25 eV in r²SCAN. A nearly gapless cell's index can be a fifth from the others'.", "check_against_measurements": {"summary": "Against measurements on chalcogenide films and glasses, this method's mean error, and its root-mean-square error in a change, were: density 3% low and 4% (32 cases, and 1 with no value); Young's modulus 14% low and 20% (32 cases); index 7% high and 11% (18 cases); dielectric constant κ 4% high and 24% (8 cases, and 2 with no value); Tauc gap 22% low and 29% (27 cases). Over amorphous materials of all sorts, they were 1% high and 2% for 50 bond lengths, and 1% high and 13% for 53 coordination numbers. Between like materials the Tauc gap did no better than predicting no change. There were too few cases to judge dielectric constant κ. No formation energy or thermal conductivity was compared.", "properties": {"density": {"bar": "met", "least_change_taken_as_resolved": "10%"}, "Young's modulus": {"bar": "missed, with an error in a change of 20%, against a bar of 13% and 44% for predicting no change", "least_change_taken_as_resolved": "22%"}, "refractive index": {"bar": "missed, with an error in a change of 11%, against a bar of 3.5% and 22% for predicting no change", "least_change_taken_as_resolved": "13%"}, "mean bond length": {"bar": "missed, with an error in a change of 2.7% among films, against a bar of 2% and 22% for predicting no change", "least_change_taken_as_resolved": "4%"}, "mean coordination number": {"bar": "missed, with an error in a change of 13% (15% among films), against a bar of 10% and 69% for predicting no change", "least_change_taken_as_resolved": "17%"}}, "failed": {"Tauc gap, between like materials": "an error in a change of 29%, against a bar of 9% and 24% for predicting no change"}}, "remarks": ["Tauc's line is fitted to the cells' mean r²SCAN spectrum of independent electrons, raised by that much, where α is 100,000 to 400,000 cm⁻¹."], "density_g_per_cm3": {"mean": 3.385, "standard_error": 0.039, "cells": 6}, "youngs_modulus_gpa": {"mean": 13.604, "standard_error": 0.888, "cells": 6}, "refractive_index": {"mean": 2.221, "standard_error": 0.019, "cells": 4}, "static_dielectric_constant": {"mean": 6.602, "standard_error": 0.205, "cells": 4}, "tauc_gap_ev": {"mean": 1.787, "standard_error": 0.079, "cells": 4}, "mean_coordination": {"mean": 2.557, "standard_error": 0.003, "cells": 6}, "mean_bond_length_angstrom": {"mean": 2.297, "standard_error": 0.001, "cells": 6}, "formation_energy_ev_per_atom": {"mean": -0.201, "standard_error": 0.003, "cells": 6}, "reuss_lower_bound_on_youngs_modulus_gpa": 11.624, "neighbours": {"Ge": {"S": {"number": 2.095, "median_distance_angstrom": 2.24}, "Se": {"number": 1.893, "median_distance_angstrom": 2.374}}, "S": {"Ge": {"number": 1.676, "median_distance_angstrom": 2.24}, "S": {"number": 0.095, "median_distance_angstrom": 2.05}, "Se": {"number": 0.219, "median_distance_angstrom": 2.204}}, "Se": {"Ge": {"number": 1.432, "median_distance_angstrom": 2.374}, "S": {"number": 0.207, "median_distance_angstrom": 2.204}, "Se": {"number": 0.369, "median_distance_angstrom": 2.349}}}, "spectrum": {"note": "Near and below the gap it includes the defect states that so fast a quench leaves.", "photon_energy_ev": [0.8, 1.3, 1.8, 2.3, 2.8, 3.3, 3.8, 4.3, 4.8], "epsilon_2": [0.0, 0.0, 0.621, 0.259, 1.06, 2.51, 3.91, 4.16, 4.061]}, "notes_on_the_results": {"remarks": ["HSE06's highest filled and lowest empty levels at Γ, which may be a defect's, lie 2.33, 2.25, 1.51, 1.87 eV apart in the cells. It puts the six levels on each side of the gap 0.66 eV further apart, on average, than r²SCAN does.", "The cells' own indices are 2.171, 2.218, 2.260, 2.235, and those cells' mean density is 3.380 g/cm³."]}, "run_times": ["melt and quench on a learned NEP in LAMMPS, and an anneal on PET-MAD-S 1.6, 6 runs (100 atoms): 1,308 to 1,628 s each on 4 vCPUs (AMD EPYC).", "r²SCAN+rVV10 relaxation in VASP, 6 runs (100 atoms): 267 to 1,390 s each on 16 vCPUs (AMD EPYC).", "r²SCAN response to a field in VASP, 4 runs (100 atoms): 1,048 to 2,773 s each on 16 vCPUs (AMD EPYC, Intel Xeon).", "r²SCAN+rVV10 force constants in VASP, 4 runs (100 atoms): 633 to 1,291 s each on 16 vCPUs (AMD EPYC).", "r²SCAN+rVV10 elastic constants in VASP, 6 runs (100 atoms): 1,061 to 2,348 s each on 16 vCPUs (AMD EPYC, Intel Xeon).", "HSE06 levels in VASP, 4 runs (100 atoms): 160 to 368 s each on 16 vCPUs (AMD EPYC, Intel Xeon).", "r²SCAN optical spectrum in VASP, 4 runs (100 atoms): 595 to 982 s each on 16 vCPUs (AMD EPYC, Intel Xeon)."]}